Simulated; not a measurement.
{"formula": "KFe3(SeO4)2(OH)6", "space_group": "R-3m", "property": "electronic permittivity and Born charges", "method": {"name": "HSE06 perturbation theory, with the ions held, on the structure from r²SCAN+U (U = 2.5 eV on Fe), in its magnetic order and averaged over that order's domains", "program": "dft", "known_error": "In our tests of HSE06 on 15 magnetic insulators, beside four in which it gave no value or didn't finish, the electronic permittivity was typically 6% from the measured one, and no crystal's mean error was much over 10%, except in two compounds of Eu, whose values were 20 and 51% too high, but no tested crystal was molecular or hydrogen-bonded."}, "notes": ["The indices and the reflectance, at normal incidence, hold well below the gap and above the vibrations, and the polarisability is by Clausius and Mossotti's relation. A single permittivity is a mean over directions, and the single index and the reflectance follow from the mean electronic permittivity. The principal indices are listed lowest first, and the birefringence is their spread.", "Tensors have x along a and y in the plane of a and b, and a Born tensor is that of the atom at its site's listed position, with a row for each direction of the field. An element's sites are numbered in the structure's order.", "The structure's stability wasn't tested in HSE06.", "The remaining notes are on the crystal's structure and ground state.", "In our tests on oxides, the gap in r²SCAN with a U missed measured ones by 0.5 eV on average, and was about as often too wide as too narrow.", "r²SCAN+U can choose the wrong magnetic order, or give one to a crystal that really has none."], "caution": "The crystal's structure or ground state is in some doubt; see the notes after the results.", "structure": {"cell": {"a": 7.427, "c": 17.516}, "sites": [["K", "3a", 0, 0, 0], ["Fe", "9d", 0.5, 0, 0.5], ["H", "18h", 0.1383, 0.8617, 0.55], ["Se", "6c", 0, 0, 0.312], ["O", "6c", 0, 0, 0.4052], ["O", "18h", 0.121, 0.879, 0.7199], ["O", "18h", 0.1258, 0.8742, 0.1393]], "relaxed_in": "r²SCAN+U (U = 2.5 eV on Fe)", "starting_structure": "a measured one from the Crystallography Open Database"}, "values": {"electronic_permittivity": 3.24, "refractive_index": 1.8, "principal_refractive_indices": [1.75, 1.826, 1.826], "birefringence": 0.076, "reflectance_below_the_gap": 0.082, "electronic_polarisability_Å3_per_formula_unit": 28.5, "electronic_permittivity_tensor": [[3.34, 0, 0], [0, 3.34, 0], [0, 0, 3.06]], "born_charges_e": [{"site": "K", "mean": 1.28, "tensor": [[1.27, 0, 0], [0, 1.27, 0], [0, 0, 1.31]]}, {"site": "Fe", "mean": 3.83, "tensor": [[3.77, 0, 0], [0, 4.46, 0.56], [0, 0.01, 3.26]]}, {"site": "H", "mean": 0.56, "tensor": [[0.65, -0.19, -0.19], [-0.19, 0.44, 0.11], [-0.38, 0.22, 0.6]]}, {"site": "Se", "mean": 3.57, "tensor": [[3.51, 0, 0], [0, 3.51, 0], [0, 0, 3.71]]}, {"site": "O1", "mean": -1.55, "tensor": [[-1.21, 0, 0], [0, -1.21, 0], [0, 0, -2.24]]}, {"site": "O2", "mean": -1.58, "tensor": [[-1.76, 0.48, -0.71], [0.48, -1.21, 0.41], [-0.48, 0.28, -1.77]]}, {"site": "O3", "mean": -1.79, "tensor": [[-1.7, -0.68, 0.2], [-0.68, -2.49, -0.11], [0.25, -0.15, -1.17]]}]}, "ground_state": {"method": "r²SCAN+U", "program": "dft", "energy_above_hull_meV_per_atom": 0, "magnetic_order": "ferrimagnetic", "kind_of_order_is_decided_in_this_method": false}, "notes_on_the_results": {"notes": ["The remaining notes are on the crystal's structure and ground state.", "The magnetic order is undecided, since the lowest states are too close to rank with confidence.", "The gap depends on the order: in r²SCAN+U and on the same k-points, another state, with opposed spins and no net moment, has a gap that is 0.34 eV wider.", "A non-collinear magnetic order, of which none was calculated, is likely to be lower.", "In its magnetic order, a distortion shifts atoms by up to 0.01 Å, which is averaged out in the structure that is given."]}, "run_times": {"this_property": ["HSE06 single point (26 atoms, 16 k-points, spin-polarised): 29 s on 16 vCPUs (AMD EPYC).", "HSE06 DFPT permittivity and Born charges with their ground state (26 atoms, 16 k-points, further k-points of its own for the field's response, spin-polarised): 3.8 min on 32 vCPUs (AMD EPYC).", "Together these used 2.2 vCPU-hours."]}}